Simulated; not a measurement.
{"formula": "SrPd2AuGe", "space_group": "P4/nmm", "property": "electric field gradients and quadrupole couplings", "method": {"name": "r²SCAN", "program": "our DFT code", "known_error": "These runs use's own PAW data, which differ from the ground state's."}, "notes": ["The gradients are for atoms at rest. Vzz is the tensor's principal value of largest size. A coupling is the size of eQVzz/h, for the isotope's tabulated quadrupole moment Q (Stone, IAEA, INDC(NDS)-0833, 2021).", "Spin–orbit coupling is left out, which can move the gradients at and beside Au. In our tests it moved some heavy elements' by next to nothing, and Bi's in Bi₂Se₃ by over half."], "caution": "Some of these results are doubtful; see the notes after them.", "values": {"sites": {"Sr": {"Vzz_1e21_V_per_m2": -0.82, "asymmetry": 0.0, "isotope": "87Sr", "quadrupole_coupling_size_MHz": 6.07, "highest_NQR_line_MHz": 1.01}, "Pd": {"Vzz_1e21_V_per_m2": 2.5, "asymmetry": 0.58, "isotope": "105Pd", "quadrupole_coupling_size_MHz": 40.0, "highest_NQR_line_MHz": 11.3}, "Au": {"Vzz_1e21_V_per_m2": -24.6, "asymmetry": 0.0, "Vzz_axis": "along c (towards a neighbouring Ge)", "isotope": "197Au", "quadrupole_coupling_size_MHz": 326, "highest_NQR_line_MHz": 163}, "Ge": {"Vzz_1e21_V_per_m2": 2.75, "asymmetry": 0.0, "isotope": "73Ge", "quadrupole_coupling_size_MHz": 13.0, "highest_NQR_line_MHz": 2.17}}}, "structure": {"origin_choice": 2, "cell": {"a": 5.99, "c": 5.642}, "sites": [["Sr", "2a", 0.75, 0.25, 0], ["Pd", "4e", 0, 0, 0.5], ["Au", "2c", 0.25, 0.25, 0.1751], ["Ge", "2c", 0.25, 0.25, 0.7302]], "relaxed_in": "r²SCAN", "starting_structure": "a calculated one, made by putting other elements into a structure from the Materials Project or the Crystallography Open Database and relaxing it with the learned potential PET-OMat"}, "ground_state": {"method": "r²SCAN", "program": "our DFT code", "energy_above_hull_meV_per_atom": 43, "magnetic_order": "none"}, "notes_on_the_results": {"notes": ["By Löwdin's projections in our DFT code, Au's d orbitals hold 9.65 electrons, and dxy + dx²−y² − (dxz + dyz)/2 − dz² is +0.07, with z along the axis of Vzz. These counts move charge from anions to cations, so they compare only between sites with like neighbours, and to about 0.03 electron. A positive imbalance makes Vzz more positive, but uneven p orbitals, which aren't counted, often outweigh it.", "The gradient at Pd is what is left of large parts that cancel. In our repeats of gradients over 0.3 × 10²¹ V/m² that passed our other checks, our DFT code's and VASP's sizes differed by over a quarter at 3 of 36 sites of Pd.", "The gradient at Au is less sure than the known error says. Those of linear gold(I) were 11 to 38% too small, and those of square-planar gold(III) up to 1.9 mm/s off, most of all where the measured one is near zero.", "At Sr, Pd and Ge, a coarser mesh of k-points may change the gradient by up to a quarter, or by 0.04 × 10²¹ V/m² where it is small."]}, "run_times": {"this_property": ["Our DFT code, r²SCAN single point with electric field gradients (10 atoms, 1,960 k-points): 2.8 min on 4 vCPUs (Intel Xeon).", "Our DFT code, r²SCAN single point with electric field gradients on a coarser k-mesh as a check (10 atoms, 896 k-points): 86 s on 4 vCPUs (Intel Xeon).", "Our DFT code, r²SCAN single point (10 atoms, 432 k-points): 30 s on 4 vCPUs (AMD EPYC).", "Together these used 19 vCPU-minutes."]}}